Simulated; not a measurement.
{"reaction": "[Mn(HSO₄)(H₂O)₅]⁺ ⇌ [Mn(SO₄)(H₂O)₅] + H⁺", "what": "Loss of a proton from Mn(II) with 1 × sulfate, at a net charge of +1", "ligand": {"name": "sulfate", "as_a_neutral_molecule": "H₂SO₄", "SMILES_without_its_movable_protons,_and_with_its_donors_numbered": "[O-:1]S([O-:2])(=[O:3])=[O:4]"}, "about": "An equilibrium in water at 25 °C and infinite dilution, of the sort that decides what wet etches, cleans and polishes dissolve and keep in solution. A complex here has one central atom, and is given in its lowest form found, with whatever number of bound waters that has. Ions and ligands are crossed to fill series, so many of these species would really precipitate, polymerise or react further, or form too slowly to be seen, and none of that is considered.", "series": ["Loss of a proton from M(II) with 1 × sulfate, at a net charge of +1", "Loss of a proton from Mn(II) with 1 × L, at a net charge of +1", "Loss of a proton from Mn(II) with n × sulfate, at a net charge of +3 − 2n", "Loss of a proton from Mn(II) with 1 × sulfate, at a net charge of q"], "method": {"solvent": "There are two models of the water, both inside a continuum. The fuller one gives each solute 12 explicit outer waters, beyond any that are bound to its centre. The other has no outer waters. The continuum has no hydrogen bonds, and hydrates small or highly charged ions too weakly, so without outer waters a reaction that neutralises charge is often too favourable by many powers of ten.", "structures": "The learned potential OrbMol-v2, with a cheap continuum and corrections from DFT, searched the number of bound waters, the donors, the protons' places, the shape and the conformation. The lowest forms were then relaxed in B3LYP-D4 by PySCF, in C-PCM water with SMD's radii, with def2-SVP on H to F, def2-TZVP on heavier atoms (less the main groups' f functions), and diffuse functions on N, chalcogens and halogens. They were ranked by their free energy in ωB97M-V, the main method, less 8 kJ/mol for each bound water, which is our estimate of its gain from outer waters. The lowest was given outer waters, as were any close second and any likely form with one or two more bound waters, which may last only among outer ones. The lowest of those was then taken, by that method and the potential's vibrations, or by DFT's own where those were in doubt. It's used in every method. The model with no outer waters uses the form from which that cluster was begun, which needn't be its own lowest. Except under its clusters, a species is described below as it is with no outer waters.", "outer_waters": "The learned potential searched about 250 arrangements of the outer waters on that form, and B3LYP-D4 relaxed the whole of the likeliest cluster in which the solute keeps its protons and ligands. Its vibrations are from one-sided differences of DFT's forces, less the potential's estimate of their anharmonic error. A solute X has the chemical potential of X(H₂O)₁₂, less that of (H₂O)₁₂ at a twelfth of the liquid's concentration. One minimum so stands for the liquid's many arrangements. Bound waters may come off as it relaxes, which leaves more than 12 outer ones, and those further ones are subtracted at water's own chemical potential. The solute's conformation isn't searched again among the waters, so it may keep an inner hydrogen bond that they would really open. A free ligand, or an ion with only water's ligands, usually has the mean of two or three independent searches. Any CCSD(T) value with outer waters is ωB97M-V's, plus what CCSD(T) changes in the reaction without them, in which each proton is for this counted as H₃O⁺ less H₂O. There is none if a species has another form among the waters.", "free_energies": "All methods share the terms for nuclear motion: a rigid rotor with B3LYP-D4's unscaled harmonic vibrations, from differences of its forces, with Grimme's free-rotor entropy for modes under about 100 cm⁻¹. Small imaginary wavenumbers, which waters' nearly free turns often give, count as real. The terms include the spin's multiplicity and the symmetry number, which for a complex and its clusters is that of its donors on the nearest ideal polyhedron, halved if it's chiral and its ligand isn't. A linear complex has the whole molecule's, if that is larger. Other forms, conformers and orbital degeneracy aren't counted. Solutes are at 1 mol/L, and water is the pure liquid.", "energies": "Final energies are single points by PySCF, in the def2-TZVPD basis with density fitting, in SMD's continuum of water at 25 °C, with SMD18's radii for Br and I and at least 2 Å for each metal. Elements past Kr have def2's scalar-relativistic core potentials, and there is no other relativity, no spin–orbit coupling and no counterpoise correction. The second continuum is C-PCM, with 1.2 times the van der Waals radii (1.32 Å for H, and at least 2.4 Å for metals) and no surface tensions. The values in a vacuum are on the same structures. There most ions with two or more negative charges don't bind their last electrons, which only the basis holds in. Open shells are unrestricted. Several fillings of the centre's open shell were tried where its levels lie close.", "water": "With outer waters, a water molecule's chemical potential is the step from (H₂O)₁₂ to (H₂O)₁₃, by the means of about 16 searches of each. Without them, it's that of one molecule in the continuum, at 55.34 mol/L.", "protons": "With outer waters, the proton's chemical potential is calculated, as the step from (H₂O)₁₂ to H⁺(H₂O)₁₂. Without them it isn't calculated: its hydration free energy is −1112.5 kJ/mol, which Tissandier and colleagues derived from measurements (as given by Kelly, Cramer and Truhlar, J. Phys. Chem. B 111, 408).", "properties": "Charges, spins and Wiberg's bond orders are of ωB97M-V's orbitals in SMD, in intrinsic atomic orbitals that are built on the free atoms' Hartree–Fock orbitals. The frontier levels are that calculation's too, where the lowest empty one is often a diffuse state, and the dipole is about the centre of mass.", "tests": "Of 464 species that were searched again with twice the starts, 13 came out over 14 kJ/mol lower with outer waters, which is 2.5 powers of ten in a constant, and 13 as much higher. The largest fall was 25 kJ/mol. Of 925 searches of outer waters on ions that had several, 1 ended over 25 kJ/mol above their middle one, or the lower of two. Such a stray is left out, but wouldn't be noticed in a complex with a ligand, which nearly always has only one. In 189 reactions with no outer waters, ωB97M-V/def2-QZVPPD was 2.9 kJ/mol from the main method on average (4.2% of their free energies' mean size). In 189 reactions with no outer waters, ωB97M-V by Psi4 was 0.9 kJ/mol from the main method on average (1.3% of their free energies' mean size).", "runs": "The runs below include those on rival forms, whose warnings needn't apply to the forms that are used."}, "results": [{"model": "with 12 outer waters", "equation": "[Mn(HSO₄)(H₂O)₅]⁺ ⇌ [Mn(SO₄)(H₂O)₅] + H⁺", "known_error": "Against 183 pKa values of complexes and oxoacids that were measured, or follow from measured constants, ωB97M-V's values with 12 outer waters were 1.6 powers of ten off on average (26% of their mean size), with a mean error of −0.3. The other methods' average misses were: PBE0-D3(BJ) 2.2, r²SCAN-D4 2.6, CCSD(T) 2.1 (on 81). Between like-charged cases that differ only in the ion or the ligand, the 1548 changes were off by 55% of their measured mean size, and 90% of the 1221 of a power of ten or more had the right sign. Within one oxidation state, the 563 changes were off by 80% of their measured mean size, and 85% of the 362 of a power of ten or more had the right sign. The check of ωB97M-V, whose marks were 2 powers of ten, 50% and 85%, was missed. For the 50 with this case's charges, the mean error was −0.1, with a standard deviation of 2.5. For the 6 with this ion, the mean error was −0.4, with a standard deviation of 2.2. Too few have this ligand to give an error for those.", "scatter": "Independent searches of one solute's outer waters scatter by about 6 kJ/mol, which here is a standard deviation of about 1.4 in the value.", "pKa": {"ωB97M-V": 0.0, "PBE0-D3(BJ)": -0.5, "r²SCAN-D4": -0.7}, "agreement": "The 3 methods agree in sign, and span 0.7. They share the structures and the model of the water, whose errors aren't in that spread."}, {"model": "with no outer waters", "equation": "[Mn(HSO₄)(H₂O)₅]⁺ ⇌ [Mn(SO₄)(H₂O)₅] + H⁺", "known_error": "Against 184 pKa values of complexes and oxoacids that were measured, or follow from measured constants, ωB97M-V's values with no outer waters were 3.7 powers of ten off on average (61% of their mean size), with a mean error of −1.6. The other methods' average misses were: PBE0-D3(BJ) 3.7, r²SCAN-D4 3.6, LC-ωPBE-D3(BJ) 3.8, CCSD(T) 4.3 (on 98). Between like-charged cases that differ only in the ion or the ligand, the 1583 changes were off by 91% of their measured mean size, and 87% of the 1256 of a power of ten or more had the right sign. Within one oxidation state, the 564 changes were off by 118% of their measured mean size, and 85% of the 363 of a power of ten or more had the right sign. The check of ωB97M-V, whose marks were 2 powers of ten, 50% and 85%, was missed. For the 50 with this case's charges, the mean error was −2.6, with a standard deviation of 3.1. For the 6 with this ion, the mean error was −0.8, with a standard deviation of 2.0. Too few have this ligand to give an error for those.", "pKa": {"ωB97M-V": -3.1, "PBE0-D3(BJ)": -0.4, "r²SCAN-D4": -1.6, "LC-ωPBE-D3(BJ)": -0.6}, "agreement": "The 4 methods agree in sign, and span 2.7, or 87% of ωB97M-V's value. They share the structures and the model of the water, whose errors aren't in that spread.", "in_another_continuum": {"ωB97M-V in C-PCM": -3.9}}], "free_energy's_parts_kJ_per_mol": {"ωB97M-V energy in a vacuum": 991.5, "ωB97M-V SMD solvation": 150.9, "the protons' cited hydration": -1112.5, "B3LYP-D4 nuclear motion, with spin and symmetry": -47.5, "total with no outer waters": -17.7, "ωB97M-V change to the model with outer waters": 17.8, "total with 12 outer waters": 0.1}, "species": [{"species": "[Mn(HSO₄)(H₂O)₅]⁺", "spin": "sextet", "spins_tried": ["sextet"], "ωB97M-V_⟨S²⟩": 8.752, "coordination_number": 6, "shape": "octahedral", "opposite_each_other": ["H₂O and H₂O", "H₂O and H₂O", "H₂O and sulfuryl O of HSO₄"], "bonds_to_the_centre": [{"donor": "sulfuryl O of HSO₄", "B3LYP-D4_lengths_Å": [2.198], "ωB97M-V_bond_orders": [0.16]}, {"donor": "H₂O", "B3LYP-D4_lengths_Å": [2.193, 2.196, 2.197, 2.202, 2.294], "ωB97M-V_bond_orders": [0.16, 0.16, 0.16, 0.16, 0.12]}], "ωB97M-V_charges_e": {"Mn": 1.47, "HSO₄": -0.92, "H₂O, on average": 0.09}, "ωB97M-V_spin_on_the_centre": 4.81, "the_ligands'_movable_protons_are_on": {"sulfuryl O": 1}, "most_positive_proton": {"on": "O", "ωB97M-V_charge_e": 0.441, "B3LYP-D4_bond_length_Å": 0.972}, "ωB97M-V_levels_eV": {"highest filled": -9.815, "lowest empty": 0.347}, "ωB97M-V_dipole_D": 27.55, "ωB97M-V_SMD_solvation_energy_kJ_per_mol": -503.9, "B3LYP-D4_zero_point_energy_kJ_per_mol": 393.0, "symmetry_number": 4, "searched": {"relaxations by the learned potential": 220, "constitutions ranked by DFT": 18, "forms that DFT began to relax": 9}, "other_forms": [{"form": "[Mn(HSO₄)(H₂O)₄]⁺", "spin": "sextet", "shape": "octahedral", "donors": {"sulfuryl O of HSO₄": 2, "H₂O": 4}, "the_ligands'_movable_protons_are_on": {"sulfuryl O": 1}, "free_energy_above_it_with_no_outer_waters_kJ_per_mol": {"ωB97M-V": 15.8, "PBE0-D3(BJ)": 17.3, "r²SCAN-D4": 18.6, "LC-ωPBE-D3(BJ)": 13.4}}], "B3LYP-D4_harmonic_wavenumbers_cm⁻¹": "30 48 56 69 71 85 86 90 93 102 103 120 140 160 183 197 227 254 276 287 298 299 316 319 333 336 405 421 464 475 489 494 502 504 556 561 575 731 754 795 1018 1125 1223 1325 1571 1572 1576 1576 1584 3261 3490 3734 3751 3752 3754 3801 3807 3827 3829 3829", "B3LYP-D4_atoms_Å": "Mn 0.000 0.000 0.000; O 0.567 -0.058 3.579; S 0.242 1.270 3.062; O 0.751 2.369 3.845; O 0.569 1.370 1.622; O -1.343 1.429 3.144; O 1.960 0.136 -0.973; O -2.035 -0.150 1.048; O -0.750 -1.412 -1.507; O 0.713 -1.620 1.310; O -0.701 1.764 -1.105; H 0.717 -1.296 2.239; H -1.766 0.844 2.456; H 2.511 -0.663 -1.000; H 2.000 0.514 -1.867; H -2.780 0.211 0.538; H -2.306 -1.048 1.307; H -1.707 -1.440 -1.673; H -0.331 -1.404 -2.383; H 0.206 -2.447 1.313; H -0.902 2.552 -0.575; H -1.450 1.660 -1.714", "its_clusters_with_outer_waters": [{"hydrogen_bonds_given_to_the_outer_waters": 10, "hydrogen_bonds_taken_from_them": 5, "ωB97M-V_charge_on_them_e": 0.46, "B3LYP-D4_bonds_to_the_centre_Å": {"sulfuryl O of HSO₄": [2.204], "H₂O": [2.18, 2.201, 2.223, 2.232, 2.255]}, "ωB97M-V_chemical_potential_less_that_with_no_outer_waters_kJ_per_mol": -28.8}], "the_first_cluster's_B3LYP-D4_atoms_Å": "Mn 0.000 0.000 0.000; O 1.241 0.488 4.182; S 0.539 1.232 3.149; O 0.581 2.680 3.339; O 0.962 0.862 1.786; O -0.970 0.780 3.283; O 1.981 -0.775 -0.647; O -1.938 0.727 0.894; O -0.923 -0.821 -1.821; O -0.350 -1.772 1.222; O 0.265 1.968 -1.019; H 0.340 -2.066 1.870; H -1.442 0.772 2.376; H 1.859 -1.631 -1.140; H 2.343 -0.146 -1.315; H -2.240 1.651 0.647; H -2.676 0.092 0.704; H -1.795 -0.445 -2.094; H -0.341 -0.815 -2.622; H -0.759 -2.541 0.777; H 0.317 2.706 -0.363; H -0.527 2.174 -1.578; O -3.436 0.150 -2.268; H -3.967 -0.225 -2.987; H -3.750 -0.279 -1.435; O -3.736 -1.137 0.124; H -4.518 -1.414 0.624; H -3.204 -1.954 -0.054; O 0.894 -0.846 -3.839; H 1.473 -0.093 -3.574; H 0.670 -0.709 -4.772; O 1.558 -2.978 -2.172; H 0.722 -3.376 -1.878; H 1.307 -2.394 -2.920; O -2.537 3.252 0.283; H -1.667 3.626 0.547; H -2.468 3.167 -0.694; O 3.668 -1.460 1.424; H 3.125 -1.197 0.642; H 4.253 -2.162 1.102; O -1.938 -3.085 -0.565; H -2.141 -3.911 -1.061; H -1.524 -2.462 -1.202; O 2.338 1.120 -2.581; H 3.053 1.728 -2.821; H 1.664 1.646 -2.087; O 0.111 3.930 0.893; H 0.336 3.592 1.789; H 0.510 4.811 0.828; O -2.057 2.516 -2.346; H -2.617 1.707 -2.415; H -2.141 2.984 -3.190; O 1.593 -2.202 3.070; H 2.391 -2.012 2.519; H 1.474 -1.385 3.592; O -2.559 -5.434 -1.876; H -1.784 -5.945 -2.162; H -3.065 -5.288 -2.691"}, {"species": "[Mn(SO₄)(H₂O)₅]", "spin": "sextet", "spins_tried": ["sextet"], "ωB97M-V_⟨S²⟩": 8.752, "coordination_number": 6, "shape": "octahedral", "opposite_each_other": ["H₂O and H₂O", "H₂O and H₂O", "H₂O and sulfuryl O of SO₄"], "bonds_to_the_centre": [{"donor": "sulfuryl O of SO₄", "B3LYP-D4_lengths_Å": [2.137], "ωB97M-V_bond_orders": [0.2]}, {"donor": "H₂O", "B3LYP-D4_lengths_Å": [2.223, 2.225, 2.227, 2.228, 2.237], "ωB97M-V_bond_orders": [0.15, 0.14, 0.14, 0.15, 0.15]}], "ωB97M-V_charges_e": {"Mn": 1.46, "SO₄": -1.7, "H₂O, on average": 0.05}, "ωB97M-V_spin_on_the_centre": 4.8, "most_positive_proton": {"on": "O", "ωB97M-V_charge_e": 0.434, "B3LYP-D4_bond_length_Å": 0.971}, "ωB97M-V_levels_eV": {"highest filled": -9.227, "lowest empty": 0.468}, "ωB97M-V_dipole_D": 29.14, "ωB97M-V_SMD_solvation_energy_kJ_per_mol": -353.0, "B3LYP-D4_zero_point_energy_kJ_per_mol": 362.1, "symmetry_number": 4, "searched": {"relaxations by the learned potential": 660, "constitutions ranked by DFT": 56, "forms that DFT began to relax": 12}, "other_forms": [{"form": "[Mn(SO₄)(H₂O)₄]", "spin": "sextet", "shape": "octahedral", "donors": {"sulfuryl O of SO₄": 2, "H₂O": 4}, "free_energy_above_it_with_no_outer_waters_kJ_per_mol": {"ωB97M-V": 7.6, "PBE0-D3(BJ)": 10.3, "r²SCAN-D4": 11.4, "LC-ωPBE-D3(BJ)": 5.9}}, {"form": "[Mn(SO₄)(H₂O)₄]", "spin": "sextet", "shape": "trigonal bipyramidal", "donors": {"sulfuryl O of SO₄": 1, "H₂O": 4}, "free_energy_above_it_with_no_outer_waters_kJ_per_mol": {"ωB97M-V": 17.5, "PBE0-D3(BJ)": 13.1, "r²SCAN-D4": 16.8, "LC-ωPBE-D3(BJ)": 11.9}}], "B3LYP-D4_harmonic_wavenumbers_cm⁻¹": "30 48 58 68 80 81 89 95 97 101 108 129 145 180 198 224 232 272 279 291 298 310 332 338 348 361 436 442 475 478 484 523 538 577 590 603 858 889 940 991 1041 1128 1572 1575 1575 1591 1596 3230 3256 3753 3754 3756 3804 3806 3830 3831 3833", "B3LYP-D4_atoms_Å": "Mn 0.000 0.000 0.000; O 0.720 0.261 1.995; S 0.623 -0.752 3.114; O 1.241 -0.200 4.324; O -0.822 -1.046 3.337; O 1.321 -1.991 2.669; O -0.950 2.012 -0.110; O -0.665 -0.433 -2.077; O -1.891 -0.759 0.903; O 0.883 -2.055 0.022; O 1.868 0.894 -0.815; H -1.919 2.040 -0.064; H -0.707 2.595 -0.847; H -1.450 0.045 -2.390; H -0.827 -1.365 -2.295; H -2.233 -1.591 0.542; H -1.654 -0.946 1.853; H 1.692 -2.159 -0.504; H 1.153 -2.185 0.971; H 2.327 1.528 -0.241; H 1.823 1.319 -1.686", "its_clusters_with_outer_waters": [{"hydrogen_bonds_given_to_the_outer_waters": 8, "hydrogen_bonds_taken_from_them": 6, "ωB97M-V_charge_on_them_e": 0.17, "B3LYP-D4_bonds_to_the_centre_Å": {"sulfuryl O of SO₄": [2.159], "H₂O": [2.189, 2.197, 2.226, 2.259, 2.291]}, "ωB97M-V_chemical_potential_less_that_with_no_outer_waters_kJ_per_mol": -18.1}], "the_first_cluster's_B3LYP-D4_atoms_Å": "Mn 0.000 0.000 0.000; O 0.402 0.552 2.048; S 0.338 -0.300 3.276; O 0.832 0.502 4.419; O -1.046 -0.756 3.497; O 1.232 -1.486 3.062; O -1.021 1.864 -0.557; O -0.643 -0.715 -1.966; O -1.826 -0.970 0.825; O 1.211 -1.916 0.336; O 1.946 0.966 -0.619; H -0.955 1.987 -1.529; H -0.632 2.673 -0.131; H -0.598 -0.048 -2.687; H -0.328 -1.584 -2.280; H -2.031 -1.881 0.492; H -1.749 -1.030 1.802; H 2.151 -1.744 0.088; H 1.228 -1.998 1.319; H 2.203 1.694 0.005; H 2.682 0.309 -0.549; O 2.654 -0.424 6.322; H 1.971 -0.073 5.708; H 2.782 -1.342 5.994; O 2.552 -2.921 5.039; H 2.050 -2.467 4.324; H 3.371 -3.219 4.614; O 3.737 -1.000 -0.117; H 3.945 -0.866 0.850; H 4.536 -1.341 -0.545; O 0.082 3.929 0.786; H 1.018 3.653 0.932; H 0.136 4.775 0.317; O 3.894 -0.668 2.528; H 3.014 -1.054 2.732; H 3.780 0.272 2.793; O -2.299 -3.448 -0.201; H -1.522 -3.539 -0.802; H -3.074 -3.450 -0.784; O -0.595 1.647 -3.311; H 0.363 1.893 -3.390; H -1.037 1.988 -4.103; O 4.612 1.425 5.823; H 3.986 0.689 6.049; H 5.455 0.988 5.629; O 2.636 2.954 1.107; H 3.362 3.531 0.827; H 2.882 2.624 2.009; O 3.131 1.859 3.535; H 2.294 1.475 3.879; H 3.742 1.856 4.309; O 2.069 2.068 -3.137; H 2.342 2.993 -3.040; H 2.082 1.698 -2.220; O 0.041 -3.394 -1.648; H 0.565 -3.029 -0.896; H 0.527 -4.168 -1.968"}], "run_times": ["a search by a learned potential (OrbMol-v2, with a cheap continuum), with single points and forces by B3LYP-D4 in C-PCM water in PySCF, 3 runs (21 to 22 atoms): 492 to 666 s each on 16 vCPUs (AMD EPYC, Intel Xeon).", "relaxation of the likeliest forms by B3LYP-D4 in C-PCM water, in PySCF, 3 runs (21 to 22 atoms): 149 to 992 s each on 16 vCPUs (AMD EPYC, Intel Xeon).", "a search by a learned potential (OrbMol-v2, with a cheap continuum), with single points by B3LYP-D4 in C-PCM water in PySCF (3 atoms): 18 s on 8 vCPUs (AMD EPYC).", "relaxation of the likeliest forms by B3LYP-D4 in C-PCM water, in PySCF (3 atoms): 17 s on 4 vCPUs (AMD EPYC).", "vibrations by B3LYP-D4 in C-PCM water, in PySCF (3 atoms): 5 s on 4 vCPUs (AMD EPYC).", "def2-TZVPD single points in PySCF, in four functionals in SMD water, and in ωB97M-V also in C-PCM and a vacuum, 10 runs (3 to 22 atoms): 11 to 1,356 s each on 4 vCPUs (AMD EPYC, Intel Xeon).", "vibrations by B3LYP-D4 in C-PCM water, in PySCF, 5 runs (18 to 22 atoms): 365 to 883 s each on 16 vCPUs (AMD EPYC).", "a search of outer waters by a learned potential (OrbMol-v2, with a cheap continuum), 2 runs (57 to 58 atoms): 706 to 1,104 s each on 32 vCPUs (AMD EPYC, Intel Xeon).", "relaxation with outer waters by B3LYP-D4 in C-PCM water, in PySCF, 2 runs (57 to 58 atoms): 834 to 1,704 s each on 32 vCPUs (AMD EPYC, Intel Xeon).", "vibrations with outer waters by B3LYP-D4 in C-PCM water, in PySCF, 8 runs (57 to 58 atoms): 1,839 to 2,470 s each on 32 vCPUs (AMD EPYC, Intel Xeon).", "def2-TZVPD single points in PySCF, in three functionals in SMD water, 2 runs (57 to 58 atoms): 1,114 to 1,714 s each on 32 vCPUs (AMD EPYC).", "a search by a learned potential (OrbMol-v2, with a cheap continuum), with single points by B3LYP-D4 in C-PCM water in PySCF (21 atoms): 211 s on 16 vCPUs (Intel Xeon).", "relaxation of the likeliest forms by B3LYP-D4 in C-PCM water, in PySCF (18 atoms): 332 s on 8 vCPUs (Intel Xeon)."]}